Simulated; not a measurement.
{"formula": "MgCd4O5", "space_group": "I-4", "property": "vacancy", "of": {"defect": "Mg vacancy", "charge": 0}, "method": {"name": "r²SCAN supercell, relaxed in a fixed cell", "program": "dft", "known_error": "In 25 pure metals the vacancy's energy was 0.3 eV from the measured one on average and up to 1.1 eV off, and five vacancies other than O's in compounds with a gap were 0.2 to 1.1 eV too low; no alloy or metallic compound was checked, and of magnetic compounds only two oxides, whose O vacancies were 0.3 and 0.9 eV too high."}, "notes": ["It is in a supercell of 80 atoms that repeats every 11.1 Å.", "In the compound the chemical potential of Mg is at most its element's, and wherever it is lower, the vacancy costs less by as much.", "Only the neutral defect was calculated, though in a crystal with a gap a charged one may cost less.", "The remaining notes are on the crystal's structure and ground state.", "Another structure of this formula, one from Alexandria in space group I4/m, lies 56 meV per atom below the crystal.", "The gap of an oxide of Zn, Cd, In or tetravalent Sn in r²SCAN is often half the real one."], "caution": "Some of these results are doubtful; see the notes after them.", "values": {"formation_energy_with_its_atom_put_in_its_element_eV": 9.31, "the_same_with_no_atom_moved_eV": 9.73, "element_as": "hcp Mg (space group P6_3/mmc)", "change_of_net_moment_muB": 2.0}, "structure": {"cell": {"a": 7.83, "c": 4.981}, "sites": [["Mg", "2a", 0, 0, 0], ["Cd", "8g", 0.1029, 0.2948, 0.5019], ["O", "2c", 0, 0.5, 0.25], ["O", "8g", 0.0898, 0.8146, 0.7725]], "relaxed_in": "r²SCAN", "starting_structure": "a calculated one, made by putting other elements into a structure from the Materials Project or the Crystallography Open Database and relaxing it with the learned potential PET-OMat"}, "ground_state": {"method": "r²SCAN", "program": "dft", "energy_above_hull_meV_per_atom": 102, "magnetic_order": "none"}, "notes_on_the_results": {"notes": ["Relaxing moves the nearest atoms: 4 O by 0.31 Å outwards.", "The crystal's gap in r²SCAN is 0.68 eV, and the vacancy leaves 1.0 electrons in it, about 0.2 eV above the valence band, and 2.0 empty states in it, about 0.3 eV above the valence band.", "Many real oxides, nitrides and halides trap a hole on one or two anions beside a cation's vacancy, and a functional without exact exchange tends to spread it. So such a vacancy's empty levels may lie much deeper in the gap, and nothing here shows that it is a shallow acceptor.", "A learned potential (PET-OMat) gave DFT its first guess, and found no other low minimum by pushing the atoms around this vacancy. From the undistorted crystal, DFT reached the same energy. Two further starting structures for DFT had a new bond between two of the vacancy's anions. Those gave no clearly lower form. Also relaxed: the same site from a starting structure with bonded anions, 0.34 eV higher (its largest move is O's 1.02 Å, its shortest new contact is O–O at 1.45 Å and its highest filled level lies about 0.8 eV above the valence band); the same site from a starting structure with bonded anions, 0.56 eV higher (its largest move is O's 0.93 Å, its shortest new contact is O–O at 1.47 Å and its highest filled level lies about 0.7 eV above the valence band)."]}, "run_times": {"this_property": ["The learned potential PET-OMat, relaxations of a supercell with a vacancy (79 atoms, 1 defect position): 39 s on 16 vCPUs (AMD EPYC).", "r²SCAN relaxation in a fixed cell, 8 runs (2×2×2 k-mesh): from 14 s (80 atoms, 4 steps) to 5.0 min (79 atoms, spin-polarised, 7 steps) on 16 vCPUs, summing to 11 min.", "r²SCAN single point, 14 runs (79 atoms, spin-polarised): from 16 s (2×2×2 k-mesh) to 2.5 min (32 k-points) on 16 vCPUs, summing to 14 min.", "r²SCAN single point (10 atoms, 64 k-points): 15 s on 4 vCPUs (Intel Xeon 6975P-C).", "Together these used 6.8 vCPU-hours.", "Its runs, timed or not, include those on the perfect crystal, but not any shared ones behind its element's energy."]}}